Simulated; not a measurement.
{"formula": "FeNiRhIr", "space_group": "Pmm2", "property": "plasma frequency and Fermi velocity", "method": {"name": "r²SCAN", "program": "The DFT code and BoltzTraP2 26.3.1", "known_error": "In our tests on 28 metals, its plasma frequencies missed the measured ones by 13% in the median and were mostly too high, most of all in the magnets Fe and FeSn, at 1.7 and 2.6 times the measured."}, "notes": ["BoltzTraP2 interpolated the bands from 850 irreducible k-points. The sums over the Fermi surface are at 300 K, without spin–orbit coupling. The plasma frequency is Drude's, unscreened. All electrons are taken to have one mean free path λ, which isn't calculated. Correlations that make electrons heavier are left out.", "These are the figures of the magnetic order that is given, and can change much with that order.", "The remaining notes are on the crystal's structure and ground state.", "r²SCAN puts the magnetic metals Cr, Fe and Co too low in energy beside many of their compounds, so one that has been made can seem unstable, most of all where that element is among its competing phases.", "r²SCAN can give a metal moments that are too large, or that the real one lacks, and can choose the wrong order."], "values": {"plasma_frequency_eV": 4.2, "rms_fermi_velocity_1e5_m_per_s": 3.68, "resistivity_times_mean_free_path_1e-16_ohm_m2": 11.1, "lowest_plasma_frequency_eV": 3.76, "highest_plasma_frequency_eV": 4.44, "resistivity_times_mean_free_path_along_best_axis_1e-16_ohm_m2": 10.2, "resistivity_times_mean_free_path_along_worst_axis_1e-16_ohm_m2": 12.7}, "structure": {"cell": {"a": 2.728, "b": 3.462, "c": 5.408}, "sites": [["Fe", "1a", 0, 0, 0], ["Ni", "1a", 0, 0, 0.4968], ["Rh", "1d", 0.5, 0.5, 0.7455], ["Ir", "1d", 0.5, 0.5, 0.2504]], "relaxed_in": "r²SCAN", "starting_structure": "a calculated one from the Alexandria database"}, "ground_state": {"method": "r²SCAN", "program": "dft", "energy_above_hull_meV_per_atom": 54, "magnetic_order": "antiferromagnetic"}, "notes_on_the_results": {"notes": ["The plasma frequency is 4.44 eV along c, 4.37 along a and 3.76 along b, with a root mean square of 4.20. On their own k-mesh, these sums have 0.64 states per eV and atom at the Fermi level.", "The resistivity times λ is 10.2 × 10⁻¹⁶ Ω m² along a, 10.7 along c and 12.7 along b, with a harmonic mean of 11.1."]}, "run_times": {"this_property": ["r²SCAN single point with band energies, 6 runs (8 atoms, 882 k-points, spin-polarised): from 33 s (bands at 340 k-points) to 47 s (bands at 320 k-points) on 16 vCPUs (AMD EPYC), summing to 4.2 min.", "BoltzTraP2, band interpolation and Boltzmann transport, 3 runs (8 atoms, 16 bands): from 6 s (140 irreducible k-points) to 10 s (850 irreducible k-points) on 4 vCPUs (AMD EPYC), summing to 23 s.", "Together these used 68 vCPU-minutes."]}}